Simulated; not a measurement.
{"formula": "Sr3Cu2In4", "space_group": "C2/m", "property": "Bader charges", "method": {"name": "r²SCAN, with Bader's analysis of the density", "program": "our DFT code", "known_error": "In our tests on over 100 crystals, our DFT code's and VASP's mean charges of an element differed by 0.01 e in the median, and by about 0.3 e at most, in perchlorates, where our DFT code's match a calculation with all the electrons."}, "notes": ["Sites are numbered by element in the order of the structure's list, and are given only where an element's atoms differ by 0.05 e or more.", "A Bader charge is not an oxidation state: in a salt it's usually smaller, and in an alloy it also counts how the atoms share the space.", "Our own script averages the atoms' charges, and gives any maximum of the density on a bond between two like atoms of a non-metal or metalloid to those atoms.", "Electrons between the atoms, as in an electride, count as an atom's unless the density has a maximum there."], "values": {"mean_charges_e": {"Sr": 1.34, "Cu": -0.66, "In": -0.68}, "charges_of_unlike_sites_e": {"In1": -0.73, "In2": -0.62}, "mean_basin_volumes_Å3": {"Sr": 20.5, "Cu": 25.4, "In": 33.2}}, "structure": {"cell": {"a": 11.648, "b": 4.754, "c": 9.454, "beta": 110.64}, "sites": [["Sr", "2a", 0, 0, 0], ["Sr", "4i", 0.3195, 0, 0.3604], ["Cu", "4i", 0.4044, 0, 0.7334], ["In", "4i", 0.0238, 0, 0.3542], ["In", "4i", 0.2611, 0, 0.9125]], "relaxed_in": "r²SCAN", "starting_structure": "a calculated one from the Alexandria database"}, "ground_state": {"method": "r²SCAN", "program": "our DFT code", "energy_above_hull_meV_per_atom": 66, "magnetic_order": "none"}, "run_times": {"this_property": ["Our DFT code, r²SCAN single point with Bader charges (9 atoms, 450 k-points): 16 s on 16 vCPUs (AMD EPYC)."]}}